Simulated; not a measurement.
{"film": "amorphous Ga₂O₃", "defect": "one added H", "method": "Plane-wave PAW DFT in VASP 6.6.1, with the potentials In_d, Ga_d_GW, Zn, O and H, at 450 eV, in a periodic amorphous cell of about 72 metal atoms, made self-consistent at the one k-point (¼, ¼, ¼). Each run begins with a rough one in PBEsol, which in a charged cell gives a BRMIX warning, as it starts from neutral atoms. Every run is a single point at a structure that r²SCAN relaxed in our DFT code, in a cell that a learned potential had quenched. A defect's structure is a minimum from a search about one site. It needn't be the lowest there, nor its charge the stable one. The cell has one defect for about 100 O, and a uniform background cancels any charge. Its O are matched to the perfect film's by the least movement, which also names any vacant site, and a distance from the defect is from the nearest of that site and its H. r²SCAN and LAK are meta-GGAs, and HSE06 is a screened hybrid. A quadrupole coupling, as NMR sees it, is C_Q = eQV_zz/h, where V_zz is the largest principal value in size of the electric field gradient at the nucleus, with the atoms at rest and no spin. η is that tensor's asymmetry, from 0 to 1, and near 1 the sign of C_Q means little. Q is 2.85783 for ²H, −25.58 for ¹⁷O, 772 for ¹¹⁵In, 107 for ⁷¹Ga and 122 for ⁶⁷Zn, in mb (Pyykkö, Mol. Phys. 116, 1328, 2018), the last good to 8%. The cores are frozen, so their polarisation is left out. The atoms described are any H, any hydroxyl's O, the nearest metal to any H on metal and, where electrons are trapped, the nearby metal or pair of metals whose spheres gain most s electrons in r²SCAN. Beside an H, those must also match the metals that hold the electrons in our DFT code. If that leaves no O or no metal, the most changed one is added, which is that within 4 Å whose 1s level the defect moves most, up or down. In, Ga and Zn count as bonded to O within 2.65, 2.35 and 2.5 Å, and to H within 2.45, 2.2 and 2.25, and H to O within 1.3.", "film's_making": "The film is modelled by 8 cubic, periodic and stoichiometric cells of 180 atoms, with no surface and no hydrogen of their own. A learned potential cooled each from a melt, at 10 K/ps from 1,900 to 700 K, at no pressure. r²SCAN relaxed the cells to zero pressure, though a cube keeps a shear stress of about 1 GPa, and aged them: it put a vacancy (neutral, and +2) or a proton at each O, or a hydride beside each metal atom, relaxed, undid that and relaxed again, and kept any form that was over 0.04 eV lower with no O–O or metal–metal bond. A wider search can still find lower ones. A sputtered or ALD film isn't made so, and its structure may differ.", "known_errors": "Against PySCF's r²SCAN with all electrons in 11 small molecules, the gradients at In, Ga and Zn were on average 10 to 12% too small with the usual potentials, and 2 to 4% with semicore ones, which free the next s and p shells. With either they were about 4% too small at O, and 3% too large at H. In four cells of amorphous InGaZnO₄, semicore potentials raised In's by 10%, Ga's by 9% and Zn's by 4%. No value here is corrected for that. In five defects' cells with the usual potentials, a cutoff of 600 eV or four k-points moved an element's in r²SCAN by under 1% on average. No larger cell was tried, and no second code has repeated a film.", "lab_check": "Against seven measured couplings of Zn, Ga and O in crystalline oxides and hydroxides, r²SCAN's median miss was 20%, which misses our bar of 15%, LAK's 20% and HSE06's 18%. r²SCAN's were 20 to 26% too small at three Ga, 43% at the one Zn, and up to 17% too large at three O. With semicore potentials, which we tried afterwards, its median miss was 18%. We found none at In or H, or in a film.", "series": "Quadrupole couplings: added H atoms in amorphous Ga₂O₃", "cell": {"name": "cell 2, site 103", "atoms_with_no_defect": "Ga72 O108", "side_Å": 12.88, "film's_density_g/cm³": 5.26}, "charge": "+1", "hydrogen_is": "a hydroxyl", "atoms_within_4_Å_of_the_defect_or_described_below,_by_their_numbers_in_this_cell,_xyz_in_Å": "H 180: 0.00 0.00 0.00; O 170: 0.68 -0.42 0.57; O 95: -0.31 1.07 -1.65; Ga 12: 0.03 -2.07 1.38; Ga 54: 2.67 -0.05 -0.17; Ga 62: 1.24 2.02 -1.43; Ga 64: 1.27 0.87 2.31; O 140: 2.00 1.93 0.25; Ga 24: 0.47 -0.44 -2.72; O 74: -1.58 -1.29 1.92; O 80: -2.34 1.66 0.45; O 89: 2.11 0.44 -2.00; O 149: -1.29 -1.41 -2.35; Ga 0: -1.82 2.09 -1.31; O 103: 0.10 2.36 2.21; O 116: -0.47 -3.24 0.07; O 85: 1.18 -2.07 -2.28; O 101: 2.90 0.04 1.76; Ga 45: -0.41 -2.98 -1.80; Ga 44: -1.74 2.36 2.02; O 173: 0.47 -0.28 3.56; O 73: -3.19 0.83 -1.71; O 82: 3.30 -1.83 0.14; O 102: 1.47 -2.49 2.42; Ga 6: -1.38 -0.39 3.66; O 176: -0.81 3.83 -0.54", "nuclei": [{"nucleus": "²H of atom 180", "is": "a hydroxyl's H", "neighbours_(and_how_many_O_each_metal_has)": "nearest O at 0.979 and 1.99 Å; its O has Ga at 1.96 Å (4 O), Ga at 2.15 Å (6 O), Ga at 2.25 Å (5 O)", "C_Q_MHz": {"r²SCAN": 0.254, "LAK": 0.254, "HSE06": 0.255}, "η": {"r²SCAN": 0.03, "LAK": 0.03, "HSE06": 0.03}}, {"nucleus": "¹⁷O of atom 170", "is": "a hydroxyl's O", "neighbours_(and_how_many_O_each_metal_has)": "Ga at 1.96 Å (4 O), Ga at 2.15 Å (6 O), Ga at 2.25 Å (5 O); H at 0.979 Å", "from_the_defect_Å": 0.98, "in_the_perfect_film": "Ga at 1.85 Å (4 O), Ga at 1.95 Å (6 O), Ga at 2.00 Å (6 O)", "moved_from_there_Å": 0.15, "in_the_perfect_film_in_r²SCAN": {"C_Q_MHz": 4.77, "η": 0.26}, "C_Q_MHz": {"r²SCAN": -5.29, "LAK": -5.53, "HSE06": -5.31}, "η": {"r²SCAN": 0.47, "LAK": 0.41, "HSE06": 0.51}}, {"nucleus": "⁷¹Ga of atom 12", "is": "the most changed metal within 4 Å", "neighbours": "O at 1.82, 1.83, 1.88 and 1.96 Å; nearest metal Ga at 3.16 Å", "from_the_defect_Å": 2.49, "in_the_perfect_film": "O at 1.85, 1.85, 1.86 and 1.90 Å; nearest metal Ga at 3.08 Å", "moved_from_there_Å": 0.24, "in_the_perfect_film_in_r²SCAN": {"C_Q_MHz": 15.6, "η": 0.38}, "C_Q_MHz": {"r²SCAN": 23.3, "LAK": 23.6, "HSE06": 24.2}, "η": {"r²SCAN": 0.84, "LAK": 0.83, "HSE06": 0.84}}], "other_atoms_within_4_Å": {"columns": "the atom (and its neighbours), its distance from the defect in Å, C_Q in MHz in the perfect film in r²SCAN, the same here in r²SCAN, LAK and HSE06, and η here in r²SCAN", "rows": ["O 95 (Ga3) 1.99 5.81 4.27 3.95 4.49 0.61", "Ga 54 (6 O) 2.67 17.2 -13.0 -13.2 -13.5 0.17", "Ga 62 (4 O) 2.77 26.8 25.5 25.5 26.3 0.49", "Ga 64 (5 O, was 6 O) 2.78 -10.2 18.2 18.4 18.7 0.64", "O 140 (Ga3, was Ga4) 2.79 4.39 4.07 3.88 4.14 0.98", "Ga 24 (5 O) 2.79 -15.4 -15.4 -15.5 -16.0 0.23", "O 74 (Ga3) 2.80 5.70 5.64 5.30 5.80 0.34", "O 80 (Ga3) 2.91 5.22 4.95 4.56 5.17 0.25", "O 89 (Ga4) 2.94 -0.74 -1.02 -1.05 -0.98 0.79", "O 149 (Ga3) 3.02 5.79 5.68 5.26 5.89 0.43", "Ga 0 (5 O) 3.06 12.3 10.8 10.9 11.1 0.95", "O 103 (Ga3) 3.23 6.47 6.60 6.21 6.77 0.19", "O 116 (Ga3) 3.28 5.35 5.39 4.99 5.63 0.35", "O 85 (Ga3) 3.30 3.88 4.04 3.78 4.21 0.68", "O 101 (Ga4) 3.39 -2.16 2.79 2.71 2.87 0.64", "Ga 45 (5 O) 3.50 13.4 16.0 15.9 16.5 0.51", "Ga 44 (4 O) 3.56 -13.5 -11.7 -11.5 -11.9 0.67", "O 173 (Ga3) 3.60 6.09 6.13 5.78 6.28 0.22", "O 73 (Ga3) 3.72 3.36 3.45 3.26 3.57 0.41", "O 82 (Ga3) 3.77 6.19 6.24 5.89 6.42 0.31", "O 102 (Ga3) 3.77 5.19 5.66 5.37 5.76 0.71", "Ga 6 (5 O) 3.93 10.3 10.9 11.1 11.4 1.00", "O 176 (Ga3) 3.96 5.01 5.19 4.90 5.33 0.08"]}, "run_times": ["r²SCAN ground state, with core levels and field gradients, in VASP, 2 runs (180 to 181 atoms): 594 to 669 s each on 16 vCPUs (AMD EPYC).", "LAK ground state, with core levels and field gradients, in VASP (181 atoms): 1,276 s on 16 vCPUs (Intel Xeon).", "HSE06 ground state, with core levels and field gradients, in VASP (181 atoms): 3,450 s on 16 vCPUs (AMD EPYC)."]}